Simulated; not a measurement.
{"formula": "Ti8FeCo2", "space_group": "C2/m", "property": "plasma frequency and Fermi velocity", "method": {"name": "r²SCAN", "program": "The DFT code and BoltzTraP2 26.3.1", "known_error": "In our tests on 28 metals, its plasma frequencies missed the measured ones by 13% in the median and were mostly too high, most of all in the magnets Fe and FeSn, at 1.7 and 2.6 times the measured."}, "notes": ["BoltzTraP2 interpolated the bands from 1012 irreducible k-points. The sums over the Fermi surface are at 300 K, without spin–orbit coupling. The plasma frequency is Drude's, unscreened. All electrons are taken to have one mean free path λ, which isn't calculated. Correlations that make electrons heavier are left out.", "The remaining notes are on the crystal's structure and ground state.", "r²SCAN puts the magnetic metals Cr, Fe and Co too low in energy beside many of their compounds, so one that has been made can seem unstable, most of all where that element is among its competing phases."], "values": {"plasma_frequency_eV": 2.35, "rms_fermi_velocity_1e5_m_per_s": 2.33, "resistivity_times_mean_free_path_1e-16_ohm_m2": 22.3, "lowest_plasma_frequency_eV": 1.89, "highest_plasma_frequency_eV": 3.02, "resistivity_times_mean_free_path_along_best_axis_1e-16_ohm_m2": 13.5, "resistivity_times_mean_free_path_along_worst_axis_1e-16_ohm_m2": 35.7}, "structure": {"cell": {"a": 14.026, "b": 4.337, "c": 5.521, "beta": 100.25}, "sites": [["Ti", "4i", 0.0896, 0, 0.4451], ["Ti", "4i", 0.1671, 0, 0.9603], ["Ti", "4i", 0.3137, 0, 0.6849], ["Ti", "4i", 0.4652, 0, 0.2472], ["Fe", "2a", 0, 0, 0], ["Co", "4i", 0.2923, 0, 0.2714]], "relaxed_in": "r²SCAN", "starting_structure": "a calculated one from the Alexandria database"}, "ground_state": {"method": "r²SCAN", "program": "dft", "energy_above_hull_meV_per_atom": 80, "magnetic_order": "none"}, "notes_on_the_results": {"notes": ["The plasma frequency is 3.02 eV at 2° from c, 1.96 along b and 1.89 at 2° from the normal to the bc plane, with a root mean square of 2.35. On their own k-mesh, these sums have 0.59 states per eV and atom at the Fermi level.", "The resistivity times λ is 13.5 × 10⁻¹⁶ Ω m² along c, 30.8 along b and 35.7 normal to the bc plane, with a harmonic mean of 22.3."]}, "run_times": {"this_property": ["r²SCAN single point with band energies, 5 runs (11 atoms, 288 k-points): from 12 s (bands at 148 k-points) to 36 s (bands at 1,012 k-points) on 16 vCPUs (AMD EPYC), summing to 1.9 min.", "BoltzTraP2, band interpolation and Boltzmann transport, 3 runs (11 atoms, 8 bands): from 5 s (148 irreducible k-points) to 8 s (1,012 irreducible k-points) on 4 vCPUs (AMD EPYC), summing to 19 s.", "Together these used 32 vCPU-minutes."]}}